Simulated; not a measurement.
{"formula": "GdAlO3", "space_group": "Pnma", "property": "the elastic constants, and the bulk, shear and Young's moduli", "method": {"name": "small strains, starting from the crystal as relaxed in r²SCAN", "program": "our DFT code", "run_in": "r²SCAN", "as_run": ["Our DFT code strained the relaxed crystal, in r²SCAN."], "in_general": "The cell is strained slightly along each independent direction, its atoms are relaxed, and the elastic constants are read from the stresses, in the ground state's own method and magnetic order. The moduli are Hill's means for a dense polycrystal at 0 K. They say how a perfect crystal gives at first, and nothing of when it yields or breaks. Our DFT code, VASP or ABINIT gives the forces and stresses, and our own scripts fit the constants to them. Outside our DFT code they also relax the atoms, and they correct VASP's stress for its cutoff."}, "notes": ["Our DFT code strained the relaxed crystal, in r²SCAN."], "structure": {"cell": {"a": 5.307, "b": 7.444, "c": 5.247}, "sites": [["Gd", "4c", 0.0397, 0.25, 0.491], ["Al", "4a", 0, 0, 0], ["O", "4c", 0.4849, 0.25, 0.5742], ["O", "8d", 0.2147, 0.5394, 0.7152]], "relaxed_in": "r²SCAN", "starting_structure": "a measured one from the Crystallography Open Database"}, "values": {"bulk_modulus_in_GPa": 203, "shear_modulus_in_GPa": 123, "Young's_modulus_in_GPa": 307}, "notes_on_the_results": {"notes": ["Elastic constants in GPa (atoms relaxed under strains of about 1%, x along a and y in the plane of a and b): C₁₁ = 305, C₁₂ = 125, C₁₃ = 122, C₂₂ = 346, C₂₃ = 152, C₃₃ = 396, C₄₄ = 147, C₅₅ = 103, C₆₆ = 160.", "A polycrystal, by Hill's mean: bulk modulus 203 GPa, shear modulus 123 GPa, Young's modulus 307 GPa, Poisson's ratio 0.25."]}, "run_times": {"this_calculation": ["Our DFT code, r²SCAN relaxation in a fixed cell for the elastic constants, 7 runs (20 atoms, 96 k-points, spin-polarised): from 25 s (1 step) to 2.8 min (5 steps) on 16 vCPUs, summing to 13 min."]}}